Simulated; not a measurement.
{"formula": "ZnIn2S4", "space_group": "P2/m", "property": "band gap", "method": {"name": "HSE06, without phonons or spin–orbit coupling, but for the values that name the coupling", "program": "dft", "known_error": "In our tests on 150 semiconductors to which it gave 1 to 4 eV, HSE06 missed the measured gap by 0.3 eV on average, and was up to about 1 eV too narrow in ionic ones."}, "notes": ["Coordinates of k are in the reciprocal axes of the conventional cell."], "values": {"band_gap_eV": 2.57, "gap_type": "direct", "valence_top_at": "Γ", "conduction_bottom_at": "Γ", "least_direct_gap_eV": 2.57, "band_gap_with_spin_orbit_eV": 2.57}, "measured": ["Measured on ZnIn2S4 (hexagonal, P63mc): band gap 2.4 eV (powder, UV-vis diffuse reflectance).", "Measured on ZnIn2S4 (hexagonal, P63mc): band gap 2.5 eV (powder, 300 K, UV-Vis diffuse reflectance).", "Measured on ZnIn2S4 (phase not stated): band gap 2.6 eV (single crystal, photoelectric measurements).", "Measured on ZnIn2S4 (phase not stated): optical gap 2.43 eV (powder, direct, hydrothermal microspheres, UV-Vis DRS Tauc plot)."], "structure": {"cell": {"a": 6.695, "b": 3.869, "c": 12.545, "beta": 100.07}, "sites": [["Zn", "2m", 0.2379, 0, 0.697], ["In", "1a", 0, 0, 0], ["In", "1e", 0.5, 0.5, 0], ["In", "2n", 0.278, 0.5, 0.3181], ["S", "2m", 0.1071, 0, 0.3802], ["S", "2m", 0.2956, 0, 0.8884], ["S", "2n", 0.2026, 0.5, 0.1123], ["S", "2n", 0.3566, 0.5, 0.627]], "relaxed_in": "r²SCAN+rVV10", "starting_structure": "a calculated one from the Alexandria database"}, "ground_state": {"method": "r²SCAN+rVV10", "program": "dft", "energy_above_hull_meV_per_atom": 14, "band_gap_eV": 1.99, "magnetic_order": "none"}, "notes_on_the_results": {"notes": ["The valence bands are as high at a point near k = (0.13, 0, 0), to within 0.01 eV.", "Spin–orbit coupling doesn't change the gap in r²SCAN on this structure, and so is taken not to change HSE06's.", "The remaining notes are on the crystal's structure and ground state.", "The crystal lies 14 meV per atom above another structure of this formula, one from the Materials Project in space group Fd-3m."]}, "run_times": {"this_property": ["HSE06 single point with band energies (14 atoms, 32 k-points, bands at 5 k-points): 26 s on 16 vCPUs (AMD EPYC).", "r²SCAN single point, 2 runs (14 atoms): 8 s (36 k-points) and 29 s (120 k-points) on 4 vCPUs (Intel Xeon).", "r²SCAN single point with band energies (14 atoms, 36 k-points, bands at 92 k-points): 10 s on 16 vCPUs (Intel Xeon).", "r²SCAN single point with band energies, 2 runs (14 atoms, 36 k-points): 14 s (bands at 8 k-points) and 20 s (bands at 24 k-points) on 4 vCPUs (Intel Xeon).", "r²SCAN+SOC single point with band energies (14 atoms, 36 k-points, with a search for the band edges over many further k-points): 12 s on 16 vCPUs (AMD EPYC).", "Together these used 18 vCPU-minutes.", "Of these, the runs added for a study of the band edges with spin–orbit coupling (methods run: r²SCAN, r²SCAN+SOC) used 11 vCPU-minutes.", "A calculation may also rest on runs that weren't added for it."]}}